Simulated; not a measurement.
{"formula": "CuInTeS", "space_group": "Cc", "property": "band gap's change with temperature", "method": {"name": "the non-adiabatic theory of Allen, Heine and Cardona, with r²SCAN's electrons and harmonic phonons from displaced atoms in a supercell, and a learned potential's thermal expansion", "program": "VASP 6.6.1, with our DFT code for the Born charges, the electronic permittivity and the expansion's effect on the gap; UPET 0.3.1 for the learned potentials; phonopy 4.13.0 to test the phonons; and our own scripts for the force constants, the longest polar waves, Fröhlich's estimate and the expansion", "known_error": "In our tests on tetrahedral group IV, III–V and II–VI semiconductors, 12 slopes near 300 K were typically 12% off measurement, mostly too gentle, and 15 zero-point shifts 40% off (most against the values in Miglio et al., arXiv:2011.12765), mostly too large in size, but other crystals may err far more: in LiH the method missed nearly all of the gap's measured fall from 0 to 300 K."}, "notes": ["Each shift, and each change of the cell, is from the static crystal, whose atoms are at rest. A band edge's shift is positive upward in energy. The edges' wave vectors are the ground state's, and a real or warm crystal may order its valleys otherwise. Excitons, spin–orbit coupling and the phonons' anharmonicity are left out.", "The thermal expansion is by the quasi-harmonic approximation to first order, in the learned potential PET-OMAD, on a structure that the potential relaxed and DFT didn't. Its strains are put on the cell that is given, and DFT gives their effect on the gap.", "Such potentials' expansions are typically 10 to 20% off measurement, and sometimes far more, and they often err on which axis expands more.", "The phonons were calculated in one supercell, of 64 atoms and with one wave vector for its electrons, and interpolated to a mesh of 16×16×14, with a correction for longer polar waves.", "The interpolation has the atoms' dipoles but not their quadrupoles, which overstates the piezoelectric coupling to sound, and can steepen the gap's fall by a few hundredths of a meV/K.", "With Te, spin–orbit coupling can change an edge and its shift.", "The vibrations are calculated without rVV10, in the cell that was relaxed with it.", "The real gap of some compounds of Cu widens with warming. If this is such a crystal, even the slope's sign may be wrong. After our tests, and with our DFT code, this method gave PbTe +0.03 meV/K in all and −0.08 at a fixed lattice, against a measured +0.3 to +0.5 (quoted in arXiv:1809.02643).", "Fröhlich's binding, αħω, is what the field of the polar phonons alone would give a carrier at its band edge, and is only for comparison. Its mass is the square of the mean of √m over directions and over the edge's bands, a polar phonon's energy from the edge.", "The gap at 300 K is the ground state's gap without spin–orbit coupling plus the shift, so it has that gap's error.", "The remaining notes are on the crystal's structure and ground state.", "The ground state's two gaps alone don't show whether spin–orbit coupling has inverted the bands.", "r²SCAN+rVV10 puts Cu's and Ag's filled d levels too high, so such a compound's gap is typically 0.6 to 1.1 eV too narrow, and can close."], "values": {"slope_at_300_K_meV_per_K": -0.19, "zero_point_shift_meV": -42, "shift_at_300_K_meV": -80, "change_from_0_to_300_K_meV": -38, "band_gap_at_300_K_in_r²SCAN+rVV10_eV": 0.39, "by_vibrations_at_a_fixed_lattice": {"slope_at_300_K_meV_per_K": -0.14, "zero_point_shift_meV": -28, "shift_at_300_K_meV": -59}, "by_thermal_expansion": {"slope_at_300_K_meV_per_K": -0.05, "zero_point_shift_meV": -15, "shift_at_300_K_meV": -21}, "valence_edge_at_a_fixed_lattice": {"at": "Γ", "slope_at_300_K_meV_per_K": 0.01, "zero_point_shift_meV": 11, "shift_at_300_K_meV": 10}, "conduction_edge_at_a_fixed_lattice": {"at": "Γ", "slope_at_300_K_meV_per_K": -0.14, "zero_point_shift_meV": -17, "shift_at_300_K_meV": -49}, "frohlich_coupling": {"hole": 0.47, "electron": 0.14}, "frohlich_binding_meV": {"hole": 13, "electron": 4}, "frohlich_mass_m_e": {"hole": 1.0, "electron": 0.081}, "mean_electronic_permittivity": 10.6, "mean_static_permittivity": 13.5, "mean_polar_phonon_meV": 27, "mean_phonon_meV": 19, "rms_displacement_along_one_axis_pm": {"S": {"0 K": 5.2, "300 K": 10.5}, "Cu": {"0 K": 5.4, "300 K": 13.2}, "In": {"0 K": 4.2, "300 K": 11.3}, "Te": {"0 K": 3.9, "300 K": 10.5}}, "volume_change_in_a_learned_potential_percent": {"0 K": 0.47, "300 K": 0.75}, "axes_change_at_300_K_in_a_learned_potential_percent": {"a": 0.33, "b": 0.01, "c": 0.38}}, "structure": {"cell": {"a": 8.259, "b": 8.259, "c": 7.166, "beta": 125.06}, "sites": [["Cu", "4a", 0, 0.0969, 0], ["In", "4a", 0.0433, 0.3608, 0.5006], ["Te", "4a", 0.379, 0.1436, 0.2489], ["S", "4a", 0.4136, 0.3881, 0.7515]], "relaxed_in": "r²SCAN+rVV10", "starting_structure": "a calculated one from the Open Quantum Materials Database"}, "ground_state": {"method": "r²SCAN+rVV10", "program": "our DFT code", "energy_above_hull_meV_per_atom": 23, "band_gap_eV": 0.47, "band_gap_with_spin_orbit_eV": 0.4, "magnetic_order": "none"}, "notes_on_the_results": {"notes": ["A second learned potential, PET-MAD, gives its own expansion, likewise of a structure that it relaxed, which moves the gap by −16 meV at 0 K and −37 meV at 300 K, with a slope of −0.103 meV/K.", "Halving that mesh moves the shifts at 0 and 300 K by 6 and 3 meV, and the slope by 0.01 meV/K.", "In VASP's runs for the vibrations, the gap between the wave vectors of the ground state's edges is 0.50 eV before any shift."]}, "run_times": {"this_property": ["Our DFT code, r²SCAN single point (8 atoms, 200 k-points): 23 s on 4 vCPUs (Intel Xeon).", "Our DFT code, r²SCAN DFPT permittivity and Born charges with their ground state (8 atoms, 200 k-points, 5,280-point k-mesh for the field's response in a reduced basis): 34 min on 32 vCPUs (AMD EPYC).", "The learned potential PET-OMAD, relaxation, and quasi-harmonic phonons in supercells (8-atom unit cell): 2.5 min on 4 vCPUs (AMD EPYC).", "Our DFT code, r²SCAN+rVV10 single point, 7 runs (8 atoms, 200 k-points): 25 to 32 s each on 4 vCPUs (Intel Xeon), summing to 3.3 min.", "Our DFT code, r²SCAN+rVV10 single point with band energies, 7 runs (8 atoms, bands at 59 k-points): from 11 s to 19 s (both of those: 128 k-points) on 16 vCPUs (Intel Xeon), summing to 1.7 min.", "The learned potential PET-MAD, relaxation, and quasi-harmonic phonons in supercells (8-atom unit cell): 3.0 min on 4 vCPUs (AMD EPYC)."]}}